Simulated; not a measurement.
{"formula": "Bi2FeTiO6", "space_group": "P1", "property": "spontaneous polarisation and its reversal", "method": {"name": "r²SCAN+U (U = 2.5 eV on Fe and 1.4 eV on Ti), by the Berry phase along a path from a relaxed non-polar structure, at 0 K", "program": "The DFT code, with our own scripts for that structure, the path, the branch and the barrier", "known_error": "In our tests on 22 ferroelectric phases, the polarisation at 0 K was typically 28% from the one measured at finite temperature and usually too high, by half or more in all five with barriers under 5 meV per atom. At worst it was 6.6 times the measured one in SrBi₂Ta₂O₉ and 3.5 times in Sn₂P₂S₆, or 1.9 and 2.3 times other published values, which we took up only after seeing those misses. No measurement tests the barrier or the field."}, "notes": ["The polarisation is the change from the reference, a non-polar structure halfway to the reversed crystal, on the one branch that the Berry phase follows over 10 points of a path from there to the crystal, which are interpolated and not relaxed. It is the charge that this route carries, and one that moves other atoms, or turns whole molecules, can give another size or the opposite sign.", "The components add as vectors along the cell's oblique axes, and so aren't projections.", "The shifts of the crystal's sites run from the reference to the crystal, and are measured from the mean of the O atoms.", "References were sought only in the cell of the crystal's magnetic order. An antipolar order that needs a larger cell wasn't tried, and could lie far lower, even below the crystal.", "Where a cation has a lone pair, as Pb, Bi and Sn can, r²SCAN can greatly overstate the polar distortion, as it did in PbTiO₃ and Sn₂P₂S₆.", "The values leave out spin–orbit coupling.", "The remaining notes are on the crystal's structure and ground state.", "In our tests on oxides, the gap in r²SCAN with a U missed measured ones by 0.5 eV on average, and was about as often too wide as too narrow.", "With spin–orbit coupling a gap in r²SCAN+U is usually too narrow, so it needn't be nearer the real one than the gap without.", "r²SCAN+U can choose the wrong magnetic order, or give one to a crystal that really has none.", "With a U, an order of the d orbitals can distort a crystal far more than it really does."], "caution": "Some of these results are doubtful; see the notes after them.", "values": {"spontaneous_polarisation_μC_per_cm2": 107, "switching_barrier_upper_bound_meV_per_atom": 60.9, "polar_well_depth_upper_bound_meV_per_atom": null, "ideal_switching_field_upper_bound_MV_per_cm": null, "its_components_along_the_axes_μC_per_cm2": {"a": 83.3, "b": 31.2, "c": 129}, "quanta_between_branches_μC_per_cm2": {"a": 69.1, "b": 70.0, "c": 70.1}, "shifts_along_the_polarisation_Å": {"Bi1": 1.01, "Bi2": 0.4, "Fe": 0.33, "Ti": 0.29, "O1": 0.11, "O2": -0.09, "O3": -0.14, "O4": 0.13, "O5": -0.18, "O6": 0.17}, "reference_band_gap_eV": 1.88, "reference_energy_above_the_crystal_meV_per_atom": null, "reference_structure": {"space_group": "P-1", "cell": {"a": 5.514, "b": 5.535, "c": 5.55, "alpha": 62.14, "beta": 61.84, "gamma": 63.83}, "sites": [["Bi", "2i", 0.271, 0.274, 0.2735], ["Fe", "1a", 0, 0, 0], ["Ti", "1h", 0.5, 0.5, 0.5], ["O", "2i", 0.1802, 0.6954, 0.3472], ["O", "2i", 0.2944, 0.6476, 0.828], ["O", "2i", 0.3414, 0.1715, 0.7098]]}}, "structure": {"cell": {"a": 5.575, "b": 5.648, "c": 5.658, "alpha": 92.71, "beta": 118.37, "gamma": 118.22}, "sites": [["Bi", "1a", 0, 0, 0], ["Bi", "1a", 0.0176, 0.5134, 0.508], ["Fe", "1a", 0.4565, 0.2314, 0.674], ["Ti", "1a", 0.4457, 0.7281, 0.164], ["O", "1a", 0.3072, 0.3964, 0.8501], ["O", "1a", 0.3477, 0.4745, 0.3561], ["O", "1a", 0.47, 0.0343, 0.3543], ["O", "1a", 0.4699, 0.9193, 0.8536], ["O", "1a", 0.901, 0.8903, 0.3372], ["O", "1a", 0.9512, 0.5729, 0.8694]], "relaxed_in": "r²SCAN+U (U = 2.5 eV on Fe and 1.4 eV on Ti)", "starting_structure": "a calculated one from the Materials Project"}, "ground_state": {"method": "r²SCAN+U", "program": "dft", "energy_above_hull_meV_per_atom": 39, "magnetic_order": "antiferromagnetic"}, "notes_on_the_results": {"notes": ["Relaxed with its symmetry held, the reference came out 25.7 meV per atom above the crystal. It is given with its own axes, origin and order of sites.", "The path has a hump, 47% of the way from the crystal to the reference. It may be far smaller or absent on a better path, and another route could be easier. Without the hump, the barrier would be the reference's own height.", "The ideal field, which is too unsure to be given as a value, came out as at most 24.9 MV/cm, from the path's steepest slope of the energy against the polarisation, with the whole crystal turning over at once. Real crystals switch at far lower fields, by moving the walls between domains, if they don't break down first.", "The path has a gap at every point that was calculated.", "With a U this crystal's electrons have several states, which weren't searched again in the reference. That could therefore lie lower, so its energy, the well's depth and the field aren't given as values. Where a reference slides back into the crystal, it is relaxed again from a symmetric filling of the orbitals, which can leave it tens of meV per atom too high.", "The remaining notes are on the crystal's structure and ground state.", "The crystal's relaxation began in space group R3 with 10 atoms in the primitive cell, and didn't keep that symmetry."]}, "run_times": {"this_property": ["r²SCAN+U relaxation (20 atoms, 36 k-points, spin-polarised, 8 steps): 32 s on 16 vCPUs (AMD EPYC).", "r²SCAN+U single point (20 atoms, 160 k-points, spin-polarised): 30 s on 16 vCPUs (AMD EPYC).", "r²SCAN+U single point with band energies, 3 runs (20 atoms, 160 k-points, spin-polarised): from 37 s (bands at 15 k-points) to 41 s (bands at 147 k-points) on 16 vCPUs (AMD EPYC), summing to 2.0 min.", "r²SCAN+U single point with Berry-phase polarisation, 12 runs (20 atoms, 100 k-points, spin-polarised): 23 to 82 s each on 16 vCPUs, summing to 6.9 min.", "Together these used 2.6 vCPU-hours."]}}